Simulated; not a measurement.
{"formula": "Ag2GaCrF8", "space_group": "Cmmm", "property": "band gap", "method": {"name": "HSE06, without phonons or spin–orbit coupling", "program": "dft", "known_error": "In our tests on 44 magnetic insulators of 3d metals, HSE06 missed the measured gap, mostly an edge of absorption, by 0.7 eV on average, and was usually too wide."}, "notes": ["Excitations within a partly filled d shell can absorb light far below this gap.", "The remaining notes are on the crystal's structure and ground state.", "r²SCAN+U can choose the wrong magnetic order, or give one to a crystal that really has none."], "caution": "The crystal's structure or ground state is in some doubt; see the notes after the results.", "values": {"band_gap_eV": 4.06, "gap_type": "direct", "valence_top_at": "Γ", "conduction_bottom_at": "Γ", "least_direct_gap_eV": 4.06, "sizes_of_the_largest_moments_within_atomic_spheres_μB": {"Cr": 2.4}}, "structure": {"cell": {"a": 7.411, "b": 7.565, "c": 6.04}, "sites": [["Ag", "4k", 0, 0, 0.2482], ["Ga", "2b", 0.5, 0, 0], ["Cr", "2c", 0.5, 0, 0.5], ["F", "4g", 0.2543, 0, 0], ["F", "4h", 0.247, 0, 0.5], ["F", "8n", 0, 0.3353, 0.2504]], "relaxed_in": "r²SCAN+U (U = 1 eV on Cr)", "starting_structure": "a calculated one from the Alexandria database"}, "ground_state": {"method": "r²SCAN+U", "program": "dft", "energy_above_hull_meV_per_atom": 64, "band_gap_eV": 2.5, "magnetic_order": "ferromagnetic", "kind_of_order_is_decided_in_this_method": false}, "notes_on_the_results": {"notes": ["Both edges belong to the majority spin.", "The remaining notes are on the crystal's structure and ground state.", "The magnetic order is undecided, since the lowest states are too close to rank with confidence.", "The gap depends on the order: in r²SCAN+U and on the same k-points, another state, with opposed spins and no net moment, has a gap that is 0.11 eV wider."]}, "run_times": {"this_property": ["HSE06 single point with band energies (12 atoms, 48 k-points, bands at 5 k-points, spin-polarised): 29 s on 16 vCPUs (AMD EPYC)."]}}